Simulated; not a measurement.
{"formula": "YRh2", "space_group": "Fd-3m", "property": "relaxed structure and ground state", "method": {"name": "MS2", "program": "VASP 6.6.1", "in_general": "The crystal is relaxed with density functional theory in VASP, a plane-wave PAW code, using MS2, a meta-GGA functional, with spin. DFT starts from a learned potential's guess (PET-MAD or PET-OMat) where that lies near the starting structure, and from the starting structure too where the guess goes far. A few collinear magnetic orders are tried wherever a moment survives, and the relaxation keeps the starting symmetry unless such an order lowers it. All this is at 0 K, for perfectly ordered crystals, without zero-point energy, spin–orbit coupling, a Hubbard U or long-range dispersion forces. VASP gives the energies, forces and stresses, and our own optimiser moves the atoms and the cell, with the stress corrected for the finite cutoff. In our tests, runs on one structure settled in states up to 0.17 eV per atom apart, and volumes were up to 8% too small."}, "values": {"volume_Å3_per_atom": 17.41, "density_g_per_cm3": 9.37, "formation_energy_eV_per_atom": -0.695, "band_gap_eV": 0.0, "magnetic_order": "none"}, "structure": {"origin_choice": 2, "cell": {"a": 7.476}, "sites": [["Y", "8a", 0.125, 0.125, 0.125], ["Rh", "16d", 0.5, 0.5, 0.5]], "relaxed_in": "MS2", "starting_structure": "a measured one from the Crystallography Open Database", "before_relaxation": {"space_group": "Fd-3m", "origin_choice": 2, "cell": {"a": 7.488}, "sites": [["Y", "8a", 0.125, 0.125, 0.125], ["Rh", "16d", 0.5, 0.5, 0.5]]}}, "measured": ["Measured at an unlisted temperature: a = 7.488 Å (Transactions of the American Society for Metals 53, 479, 1961; COD 1537870). The relaxed volume is 0.5% smaller."], "notes_on_the_results": {"notes": ["Relaxed YRh₂: space group Fd-3m, 6 atoms in the primitive cell, 17.41 Å³ per atom, 9.37 g/cm³", "Neighbours: Y has 12 Rh at 3.10 Å and 4 Y at 3.24 Å. Rh has 6 Rh at 2.64 Å and 6 Y at 3.10 Å [icosahedron].", "Formation energy: −0.695 eV per atom, from hcp Y (space group P6_3/mmc, ferromagnetic in MS2, unlike the real metal) and fcc Rh (space group Fm-3m).", "Magnetism: no moments. No lower state came from starting with parallel spins.", "Band gap (MS2): none, so it is a metal. The density of states at the Fermi level, averaged over about 0.1 eV, is 0.50 per eV per atom."]}, "run_times": {"this_calculation": ["VASP, MS2 single point, 4 runs (6 atoms): from 57 s (6×6×6 k-mesh, light settings) to 2.2 min (432 k-points) on 4 vCPUs, summing to 6.1 min.", "The learned potential PET-OMat, finite-difference Hessian to precondition DFT's relaxation (6 atoms): 11 s on 4 vCPUs (AMD EPYC).", "VASP, MS2 relaxation (6 atoms, 6×6×6 k-mesh, 3 steps): 3.3 min on 4 vCPUs (AMD EPYC).", "VASP, MS2 single point with band energies (6 atoms, 432 k-points, bands at 45 k-points): 5.2 min on 4 vCPUs (AMD EPYC).", "Together these used 59 vCPU-minutes."]}}